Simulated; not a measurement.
{"formula": "Sr3In2Ga4", "space_group": "C2/m", "property": "plasma frequency and Fermi velocity", "method": {"name": "r²SCAN", "program": "The DFT code and BoltzTraP2 26.3.1", "known_error": "In our tests on 28 metals, its plasma frequencies missed the measured ones by 13% in the median and were mostly too high, most of all in the magnets Fe and FeSn, at 1.7 and 2.6 times the measured."}, "notes": ["BoltzTraP2 interpolated the bands from 636 irreducible k-points. The sums over the Fermi surface are at 300 K, without spin–orbit coupling. The plasma frequency is Drude's, unscreened. All electrons are taken to have one mean free path λ, which isn't calculated. Correlations that make electrons heavier are left out."], "structure": {"cell": {"a": 12.423, "b": 4.468, "c": 9.175, "beta": 97.14}, "sites": [["Sr", "2a", 0, 0, 0], ["Sr", "4i", 0.3348, 0, 0.3302], ["In", "4i", 0.387, 0, 0.723], ["Ga", "4i", 0.0536, 0, 0.397], ["Ga", "4i", 0.2755, 0, 0.9523]], "relaxed_in": "r²SCAN", "starting_structure": "a calculated one from the Alexandria database"}, "values": {"plasma_frequency_eV": 3.65, "rms_fermi_velocity_1e5_m_per_s": 5.94, "resistivity_times_mean_free_path_1e-16_ohm_m2": 23.5, "lowest_plasma_frequency_eV": 2.67, "highest_plasma_frequency_eV": 4.18, "resistivity_times_mean_free_path_along_best_axis_1e-16_ohm_m2": 17.6, "resistivity_times_mean_free_path_along_worst_axis_1e-16_ohm_m2": 38.6}, "ground_state": {"method": "r²SCAN", "program": "dft", "energy_above_hull_meV_per_atom": 51, "magnetic_order": "none"}, "notes_on_the_results": {"notes": ["The plasma frequency is 4.18 eV along b, 3.91 at 16° from [10−1] and 2.67 along [101], with a root mean square of 3.65. On their own k-mesh, these sums have 0.41 states per eV and atom at the Fermi level.", "The resistivity times λ is 17.6 × 10⁻¹⁶ Ω m² along b, 22.2 at 16° from [10−1] and 38.6 at 2° from [101], with a harmonic mean of 23.5."]}, "run_times": {"this_property": ["r²SCAN single point with band energies, 5 runs (9 atoms, 200 k-points): from 10 s (bands at 104 k-points) to 23 s (bands at 636 k-points) on 16 vCPUs (AMD EPYC), summing to 83 s.", "BoltzTraP2, band interpolation and Boltzmann transport, 3 runs (9 atoms, 5 bands): from 4 s (104 irreducible k-points) to 5 s (636 irreducible k-points) on 4 vCPUs (Intel Xeon), summing to 13 s.", "Together these used 23 vCPU-minutes."]}}